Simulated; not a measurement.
{"formula": "Zn3I2Cl4", "space_group": "P-4m2", "property": "effective masses", "method": {"name": "r²SCAN+rVV10 without spin–orbit coupling or phonons, as the bare bands' conductivity masses, averaged over each edge's carriers at 300 K", "program": "The DFT code and BoltzTraP2 26.3.1", "known_error": "In our tests against HSE06 with spin–orbit coupling, r²SCAN's mean masses were 8% off for the electrons of 12 semiconductors and 13% off for the holes of nine, which were mostly too light."}, "notes": ["A carrier's mass is the harmonic mean over directions.", "The distance to the next band is the least at one k-point, among the states within 0.1 eV of the edge.", "Spin–orbit coupling on its heavy atoms can change the masses markedly.", "Values are capped at 50 mₑ. A heavier mass is only rough, and the interpolation's noise can make it far too light.", "The remaining notes are on the crystal's structure and ground state.", "The gap of a halide in r²SCAN+rVV10 is typically 25 to 35% too narrow, by our tests.", "With spin–orbit coupling a gap in r²SCAN+rVV10 is usually too narrow, so it needn't be nearer the real one than the gap without."], "caution": "Some of these results are doubtful; see the notes after them.", "structure": {"cell": {"a": 3.884, "c": 16.39}, "sites": [["Zn", "1a", 0, 0, 0], ["Zn", "2f", 0.5, 0.5, 0.3512], ["I", "2g", 0, 0.5, 0.1039], ["Cl", "2g", 0, 0.5, 0.4265], ["Cl", "2g", 0, 0.5, 0.7241]], "relaxed_in": "r²SCAN+rVV10", "starting_structure": "a calculated one from the Alexandria database"}, "values": {"electron_mass_mₑ": 0.39, "electron_masses_by_direction_mₑ": {"in the ab plane": 0.36, "along c": 0.49}, "electron_density_of_states_mass_mₑ": 0.38, "effective_density_of_conduction_states_at_300_K_per_cm3": 5.9e+18, "conduction_bottom_at": "Γ", "distance_to_the_next_conduction_band_eV": 0.65, "hole_mass_mₑ": 0.9, "hole_masses_by_direction_mₑ": {"in the ab plane": 0.6, "along c": "over 50"}, "hole_density_of_states_mass_mₑ": 3.7, "effective_density_of_valence_states_at_300_K_per_cm3": 1.8e+20, "valence_top_at": "R", "distance_to_the_next_valence_band_eV": 0.79}, "ground_state": {"method": "r²SCAN+rVV10", "program": "dft", "energy_above_hull_meV_per_atom": 36, "magnetic_order": "none"}, "notes_on_the_results": {"notes": ["Holes, whose edge lies at R: 0.60 mₑ in the ab plane and over 100000 along c, with a harmonic mean of 0.90. Their density-of-states mass, with all bands and valleys, is 3.72 mₑ. At the edge's own wavevector, the next band lies 0.79 eV lower. Among the states within 0.1 eV of the edge, that vertical distance is no smaller.", "With spin–orbit coupling the valence top is at Γ, so the holes' masses may differ from these.", "The remaining notes are on the crystal's structure and ground state.", "The crystal's relaxation moved far from the starting structure.", "The crystal's relaxation began in space group P1 with 9 atoms in the primitive cell, and ended within 0.03 Å of the higher symmetry of space group P-4m2."]}, "run_times": {"this_property": ["r²SCAN+rVV10 single point with band energies, 6 runs (9 atoms, 40 k-points): from 8 s (bands at 253 k-points) to 33 s (bands at 320 k-points) on 16 vCPUs, summing to 96 s.", "r²SCAN+rVV10 single point with band energies (9 atoms, 40 k-points, bands at 1 k-point): 15 s on 4 vCPUs (Intel Xeon).", "BoltzTraP2, band interpolation and Boltzmann transport (9 atoms, 3 bands, 667 irreducible k-points): 21 s on 4 vCPUs (AMD EPYC).", "Together these used 28 vCPU-minutes."]}}